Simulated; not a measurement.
{"formula": "RbHgMnCl5", "space_group": "C2/c", "property": "band gap", "method": {"name": "HSE06, without phonons or spin–orbit coupling, but for the values that name the coupling", "program": "dft", "known_error": "We have no test on such magnets, and in our tests on 44 magnetic insulators of 3d metals HSE06 missed the measured gap by 0.7 eV on average."}, "notes": ["Whether the gap is direct is judged in the zone of the magnetic cell, which is twice as large as the crystal's primitive cell and folds its bands.", "Excitations within a partly filled d shell can absorb light far below this gap.", "That is with the moments along c, and is only an estimate, since a magnet's band edges may be other states in the two methods.", "The remaining notes are on the crystal's structure and ground state.", "r²SCAN+U+rVV10 can choose the wrong magnetic order, or give one to a crystal that really has none."], "structure": {"cell": {"a": 8.829, "b": 12.199, "c": 9.096, "beta": 110.92}, "sites": [["Rb", "4e", 0, 0.3538, 0.25], ["Hg", "4a", 0, 0, 0], ["Mn", "4e", 0, 0.6847, 0.25], ["Cl", "4e", 0, 0.0845, 0.25], ["Cl", "8f", 0.1213, 0.2046, 0.6102], ["Cl", "8f", 0.1809, 0.4265, 0.9518]], "relaxed_in": "r²SCAN+U+rVV10 (U = 1.7 eV on Mn)", "starting_structure": "a calculated one from the Alexandria database"}, "values": {"band_gap_eV": 3.03, "gap_type": "direct", "least_direct_gap_eV": 3.03, "band_gap_with_spin_orbit_eV": 3.01, "sizes_of_the_largest_moments_within_atomic_spheres_μB": {"Mn": 4.33}}, "ground_state": {"method": "r²SCAN+U+rVV10", "program": "dft", "energy_above_hull_meV_per_atom": 60, "band_gap_eV": 2.24, "band_gap_with_spin_orbit_eV": 2.23, "magnetic_order": "antiferromagnetic"}, "notes_on_the_results": {"notes": ["The gap with spin–orbit coupling is HSE06's, less the 0.02 eV that the coupling takes from the gap in r²SCAN+U+rVV10 on this structure."]}, "run_times": {"this_property": ["HSE06 single point with band energies (32 atoms, 6 k-points, bands at 6 k-points, spin-polarised): 96 s on 32 vCPUs (Intel Xeon)."]}}